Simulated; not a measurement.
{"formula": "VWIr3", "space_group": "P-1", "property": "Bader charges", "method": {"name": "r²SCAN, with Bader's analysis of the density", "program": "our DFT code", "known_error": "In our tests on over 100 crystals, our DFT code's and VASP's mean charges of an element differed by 0.01 e in the median, and by about 0.3 e at most, in perchlorates, where our DFT code's match a calculation with all the electrons."}, "notes": ["Sites are numbered by element in the order of the structure's list, and are given only where an element's atoms differ by 0.05 e or more.", "A Bader charge is not an oxidation state: in a salt it's usually smaller, and in an alloy it also counts how the atoms share the space.", "Our own script averages the atoms' charges, and gives any maximum of the density on a bond between two like atoms of a non-metal or metalloid to those atoms.", "Electrons between the atoms, as in an electride, count as an atom's unless the density has a maximum there.", "The values leave out spin–orbit coupling."], "structure": {"cell": {"a": 4.698, "b": 5.419, "c": 6.144, "alpha": 102.25, "beta": 97.87, "gamma": 106.43}, "sites": [["V", "2i", 0.1177, 0.4445, 0.1954], ["W", "2i", 0.3119, 0.8634, 0.6134], ["Ir", "2i", 0.0978, 0.9398, 0.2024], ["Ir", "2i", 0.2842, 0.3541, 0.5908], ["Ir", "2i", 0.4875, 0.7432, 0.9966]], "relaxed_in": "r²SCAN", "starting_structure": "a calculated one from the Alexandria database"}, "values": {"mean_charges_e": {"V": 1.27, "W": 1.02, "Ir": -0.76}, "charges_of_unlike_sites_e": {"Ir1": -0.77, "Ir2": -0.84, "Ir3": -0.69}, "mean_basin_volumes_Å3": {"V": 9.0, "W": 12.8, "Ir": 16.6}}, "ground_state": {"method": "r²SCAN", "program": "our DFT code", "energy_above_hull_meV_per_atom": 93, "magnetic_order": "none"}, "run_times": {"this_property": ["Our DFT code, r²SCAN single point with Bader charges (10 atoms, 616 k-points): 25 s on 16 vCPUs (AMD EPYC)."]}}